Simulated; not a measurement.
{"material": "amorphous Ti₀.₉Nb₀.₁O₂.₀₅ on GaN", "family": "amorphous insulators on GaN and silicon carbide", "design": {"channel": "GaN", "host": "Ti", "guest": "Nb", "share": 0.1, "nitrogen": 0}, "what": "one periodic stack of amorphous Ti₀.₉Nb₀.₁O₂.₀₅ and GaN(0001), with two interfaces", "formula": "Ga120Nb4Ti32H18N120O83", "method": "Quenched from the melt with the learned potential PET-MAD, and partly relaxed in r²SCAN with the channel's inner planes held. The barriers use this stack's line-up, HSE06 edges for the channel, and dielectric-dependent PBE0 edges for the vibrating glass. The channel is two mirrored halves, whose backs are capped with hydrogen and face each other across a gap.", "check_against_measurements": {"summary": "Barriers for holes were compared with 18 photoemission values from three groups, mostly of simple oxides on GaN. A change of insulator within one group's values was 0.63 eV off, against 1.03 eV for predicting no change, but among the metal oxides alone it was hardly better than predicting no change. Barriers for electrons failed the same check (1.6 eV off, no better than no change), and oxynitrides, the interface's own dipole and the other properties are unchecked.", "properties": {"barrier for holes": {"bar": "missed, with an error in a change of 0.63 eV, where 0.5 was allowed and predicting no change gives 1.03", "least_change_taken_as_resolved": "0.65 eV"}}, "failed": {"barrier for electrons": "an error in a change of 1.63 eV, against a bar of 0.50 and 1.60 for predicting no change"}}, "known_limit": "Against 12 measured cases on GaN and SiC, ten of this method's conduction edges were within about 0.8 eV, as often high as low. MgO's was about 3 eV too low, and that of an oxide of Al and Ti 1.5 eV too high. So a change in the barrier for electrons between insulators was no better than predicting none.", "caveats": ["By our own rule, a cell is partly crystallised if its cations' strongest Bragg peak is over half a perfect crystal's. Glassy ones have 0.15 to 0.4 of it, and some lie between.", "The hybrid's gaps of these glasses can miss those of real films by about 2 eV either way. Silica's is 9.9 eV against a measured 8.9 (Afanas'ev and Stesmans, 2000), and MgO's barriers on GaN are 2.3 eV for holes and 0.1 for electrons, against a measured 1.2 and 2.8 (Supardan and colleagues, 2019)."], "against_photoemission": "This very pair wasn't compared. In the check's TiO₂ on GaN, the insulator's conduction edge over the channel's valence edge is 0.53 eV above one group's measured value, and the barrier for holes is 0.34 eV above one group's measured value. This design may miss by another amount.", "quench_ps": 14.1, "partly_crystallised": false, "strongest_bragg_peak_of_the_cations": 0.222, "barriers_ev": {"electrons": 0.864, "holes": 0.638}, "r2scan_gap_at_one_k_point_ev": 2.087, "largest_force_left_ev_angstrom": 0.109, "structure_from_learned_potential": {"lattice_angstrom": [[9.567, 5.524, 0.0], [-9.567, 5.524, 0.0], [0.0, 0.0, 46.388]], "sites_fractional": [["Ga", 0.9998, 0.499, 0.604], ["Ga", 0.168, 0.8364, 0.6036], ["Ga", 1.0, 0.0041, 0.6044], ["Ga", 0.169, 0.3363, 0.6024], ["Ga", 0.3323, 0.6691, 0.6026], ["Ga", 0.3297, 0.1683, 0.604], ["Ga", 0.5059, 0.515, 0.6087], ["Ga", 0.6702, 0.8393, 0.603], ["Ga", 0.4991, 0.9984, 0.6031], ["Ga", 0.6617, 0.3288, 0.6056], ["Ga", 0.8381, 0.664, 0.6063], ["Ga", 0.8358, 0.1691, 0.6015], ["N", 0.1645, 0.6676, 0.59], ["N", 0.3349, 0.004, 0.5905], ["N", 0.1646, 0.1684, 0.5895], ["N", 0.3385, 0.5045, 0.5911], ["N", 0.5, 0.833, 0.59], ["N", 0.4994, 0.3415, 0.5936], ["N", 0.674, 0.6713, 0.5921], ["N", 0.8351, 0.0017, 0.5892], ["N", 0.6651, 0.1658, 0.5905], ["N", 0.8296, 0.493, 0.5913], ["N", 0.0001, 0.8358, 0.592], ["N", 0.003, 0.3362, 0.5896], ["Ga", 0.1661, 0.6665, 0.5483], ["Ga", 0.3334, 0.0006, 0.5485], ["Ga", 0.166, 0.1665, 0.5481], ["Ga", 0.3351, 0.5006, 0.5489], ["Ga", 0.5002, 0.8334, 0.5481], ["Ga", 0.5001, 0.3354, 0.55], ["Ga", 0.6676, 0.6665, 0.5496], ["Ga", 0.8339, 0.9999, 0.5479], ["Ga", 0.6663, 0.1669, 0.5485], ["Ga", 0.8326, 0.4988, 0.5491], ["Ga", 0.9994, 0.8335, 0.5493], ["Ga", 0.0008, 0.3342, 0.548], ["N", 0.0, 0.5, 0.5351], ["N", 0.1667, 0.8333, 0.5351], ["N", 0.0, 0.0, 0.5351], ["N", 0.1667, 0.3333, 0.5351], ["N", 0.3333, 0.6667, 0.5351], ["N", 0.3333, 0.1667, 0.5351], ["N", 0.5, 0.5, 0.5351], ["N", 0.6667, 0.8333, 0.5351], ["N", 0.5, 0.0, 0.5351], ["N", 0.6667, 0.3333, 0.5351], ["N", 0.8333, 0.6667, 0.5351], ["N", 0.8333, 0.1667, 0.5351], ["Ga", 0.0, 0.5, 0.4929], ["Ga", 0.1667, 0.8333, 0.4929], ["Ga", 0.0, 0.0, 0.4929], ["Ga", 0.1667, 0.3333, 0.4929], ["Ga", 0.3333, 0.6667, 0.4929], ["Ga", 0.3333, 0.1667, 0.4929], ["Ga", 0.5, 0.5, 0.4929], ["Ga", 0.6667, 0.8333, 0.4929], ["Ga", 0.5, 0.0, 0.4929], ["Ga", 0.6667, 0.3333, 0.4929], ["Ga", 0.8333, 0.6667, 0.4929], ["Ga", 0.8333, 0.1667, 0.4929], ["N", 0.1667, 0.6667, 0.4791], ["N", 0.3333, 1.0, 0.4791], ["N", 0.1667, 0.1667, 0.4791], ["N", 0.3333, 0.5, 0.4791], ["N", 0.5, 0.8333, 0.4791], ["N", 0.5, 0.3333, 0.4791], ["N", 0.6667, 0.6667, 0.4791], ["N", 0.8333, 1.0, 0.4791], ["N", 0.6667, 0.1667, 0.4791], ["N", 0.8333, 0.5, 0.4791], ["N", 0.0, 0.8333, 0.4791], ["N", 1.0, 0.3333, 0.4791], ["Ga", 0.1667, 0.6667, 0.4369], ["Ga", 0.3333, 1.0, 0.4369], ["Ga", 0.1667, 0.1667, 0.4369], ["Ga", 0.3333, 0.5, 0.4369], ["Ga", 0.5, 0.8333, 0.4369], ["Ga", 0.5, 0.3333, 0.4369], ["Ga", 0.6667, 0.6667, 0.4369], ["Ga", 0.8333, 1.0, 0.4369], ["Ga", 0.6667, 0.1667, 0.4369], ["Ga", 0.8333, 0.5, 0.4369], ["Ga", 0.0, 0.8333, 0.4369], ["Ga", 1.0, 0.3333, 0.4369], ["N", 0.0, 0.5, 0.4231], ["N", 0.1667, 0.8333, 0.4231], ["N", 0.0, 0.0, 0.4231], ["N", 0.1667, 0.3333, 0.4231], ["N", 0.3333, 0.6667, 0.4231], ["N", 0.3333, 0.1667, 0.4231], ["N", 0.5, 0.5, 0.4231], ["N", 0.6667, 0.8333, 0.4231], ["N", 0.5, 0.0, 0.4231], ["N", 0.6667, 0.3333, 0.4231], ["N", 0.8333, 0.6667, 0.4231], ["N", 0.8333, 0.1667, 0.4231], ["Ga", 0.0, 0.5, 0.3809], ["Ga", 0.1667, 0.8333, 0.3809], ["Ga", 0.0, 0.0, 0.3809], ["Ga", 0.1667, 0.3333, 0.3809], ["Ga", 0.3333, 0.6667, 0.3809], ["Ga", 0.3333, 0.1667, 0.3809], ["Ga", 0.5, 0.5, 0.3809], ["Ga", 0.6667, 0.8333, 0.3809], ["Ga", 0.5, 0.0, 0.3809], ["Ga", 0.6667, 0.3333, 0.3809], ["Ga", 0.8333, 0.6667, 0.3809], ["Ga", 0.8333, 0.1667, 0.3809], ["N", 0.1667, 0.6667, 0.3671], ["N", 0.3333, 1.0, 0.3671], ["N", 0.1667, 0.1667, 0.3671], ["N", 0.3333, 0.5, 0.3671], ["N", 0.5, 0.8333, 0.3671], ["N", 0.5, 0.3333, 0.3671], ["N", 0.6667, 0.6667, 0.3671], ["N", 0.8333, 1.0, 0.3671], ["N", 0.6667, 0.1667, 0.3671], ["N", 0.8333, 0.5, 0.3671], ["N", 0.0, 0.8333, 0.3671], ["N", 1.0, 0.3333, 0.3671], ["H", 0.3333, 1.0, 0.3451], ["H", 0.1667, 0.1667, 0.3451], ["H", 0.3333, 0.5, 0.3451], ["H", 0.5, 0.8333, 0.3451], ["H", 0.6667, 0.6667, 0.3451], ["H", 0.6667, 0.1667, 0.3451], ["H", 0.8333, 0.5, 0.3451], ["H", 0.0, 0.8333, 0.3451], ["H", 1.0, 0.3333, 0.3451], ["Ga", 0.996, 0.4975, 0.0023], ["Ga", 0.1601, 0.8301, 0.9993], ["Ga", 0.0002, 0.002, 0.9998], ["Ga", 0.1653, 0.3315, 0.0026], ["Ga", 0.3301, 0.6658, 0.0007], ["Ga", 0.3307, 0.1682, 1.0], ["Ga", 0.4957, 0.499, 0.9972], ["Ga", 0.6649, 0.8324, 0.9991], ["Ga", 0.4961, 0.9992, 0.9997], ["Ga", 0.6657, 0.3342, 0.9992], ["Ga", 0.8318, 0.6672, 0.0009], ["Ga", 0.8324, 0.1681, 0.0006], ["N", 0.1637, 0.666, 0.0145], ["N", 0.3285, 0.9979, 0.0126], ["N", 0.1654, 0.1664, 0.0154], ["N", 0.3321, 0.5006, 0.0137], ["N", 0.4971, 0.8321, 0.0134], ["N", 0.4991, 0.3353, 0.013], ["N", 0.6617, 0.6651, 0.0129], ["N", 0.8315, 0.0002, 0.0134], ["N", 0.6643, 0.1667, 0.0135], ["N", 0.8315, 0.4996, 0.0147], ["N", 0.9981, 0.8346, 0.0139], ["N", 0.9971, 0.3316, 0.0149], ["Ga", 0.1666, 0.667, 0.0562], ["Ga", 0.3326, 0.9996, 0.0553], ["Ga", 0.1665, 0.1661, 0.0565], ["Ga", 0.3341, 0.5004, 0.0558], ["Ga", 0.5001, 0.8334, 0.0556], ["Ga", 0.5001, 0.3342, 0.0552], ["Ga", 0.6654, 0.6662, 0.0553], ["Ga", 0.8334, 0.9999, 0.0556], ["Ga", 0.6665, 0.167, 0.0557], ["Ga", 0.8328, 0.4998, 0.0563], ["Ga", 0.0001, 0.8337, 0.0558], ["Ga", 0.9994, 0.3328, 0.0566], ["N", 0.0, 0.5, 0.0698], ["N", 0.1667, 0.8333, 0.0698], ["N", 0.0, 0.0, 0.0698], ["N", 0.1667, 0.3333, 0.0698], ["N", 0.3333, 0.6667, 0.0698], ["N", 0.3333, 0.1667, 0.0698], ["N", 0.5, 0.5, 0.0698], ["N", 0.6667, 0.8333, 0.0698], ["N", 0.5, 0.0, 0.0698], ["N", 0.6667, 0.3333, 0.0698], ["N", 0.8333, 0.6667, 0.0698], ["N", 0.8333, 0.1667, 0.0698], ["Ga", 0.0, 0.5, 0.112], ["Ga", 0.1667, 0.8333, 0.112], ["Ga", 0.0, 0.0, 0.112], ["Ga", 0.1667, 0.3333, 0.112], ["Ga", 0.3333, 0.6667, 0.112], ["Ga", 0.3333, 0.1667, 0.112], ["Ga", 0.5, 0.5, 0.112], ["Ga", 0.6667, 0.8333, 0.112], ["Ga", 0.5, 0.0, 0.112], ["Ga", 0.6667, 0.3333, 0.112], ["Ga", 0.8333, 0.6667, 0.112], ["Ga", 0.8333, 0.1667, 0.112], ["N", 0.1667, 0.6667, 0.1258], ["N", 0.3333, 1.0, 0.1258], ["N", 0.1667, 0.1667, 0.1258], ["N", 0.3333, 0.5, 0.1258], ["N", 0.5, 0.8333, 0.1258], ["N", 0.5, 0.3333, 0.1258], ["N", 0.6667, 0.6667, 0.1258], ["N", 0.8333, 1.0, 0.1258], ["N", 0.6667, 0.1667, 0.1258], ["N", 0.8333, 0.5, 0.1258], ["N", 0.0, 0.8333, 0.1258], ["N", 1.0, 0.3333, 0.1258], ["Ga", 0.1667, 0.6667, 0.168], ["Ga", 0.3333, 1.0, 0.168], ["Ga", 0.1667, 0.1667, 0.168], ["Ga", 0.3333, 0.5, 0.168], ["Ga", 0.5, 0.8333, 0.168], ["Ga", 0.5, 0.3333, 0.168], ["Ga", 0.6667, 0.6667, 0.168], ["Ga", 0.8333, 1.0, 0.168], ["Ga", 0.6667, 0.1667, 0.168], ["Ga", 0.8333, 0.5, 0.168], ["Ga", 0.0, 0.8333, 0.168], ["Ga", 1.0, 0.3333, 0.168], ["N", 0.0, 0.5, 0.1818], ["N", 0.1667, 0.8333, 0.1818], ["N", 0.0, 0.0, 0.1818], ["N", 0.1667, 0.3333, 0.1818], ["N", 0.3333, 0.6667, 0.1818], ["N", 0.3333, 0.1667, 0.1818], ["N", 0.5, 0.5, 0.1818], ["N", 0.6667, 0.8333, 0.1818], ["N", 0.5, 0.0, 0.1818], ["N", 0.6667, 0.3333, 0.1818], ["N", 0.8333, 0.6667, 0.1818], ["N", 0.8333, 0.1667, 0.1818], ["Ga", 0.0, 0.5, 0.224], ["Ga", 0.1667, 0.8333, 0.224], ["Ga", 0.0, 0.0, 0.224], ["Ga", 0.1667, 0.3333, 0.224], ["Ga", 0.3333, 0.6667, 0.224], ["Ga", 0.3333, 0.1667, 0.224], ["Ga", 0.5, 0.5, 0.224], ["Ga", 0.6667, 0.8333, 0.224], ["Ga", 0.5, 0.0, 0.224], ["Ga", 0.6667, 0.3333, 0.224], ["Ga", 0.8333, 0.6667, 0.224], ["Ga", 0.8333, 0.1667, 0.224], ["N", 0.1667, 0.6667, 0.2378], ["N", 0.3333, 1.0, 0.2378], ["N", 0.1667, 0.1667, 0.2378], ["N", 0.3333, 0.5, 0.2378], ["N", 0.5, 0.8333, 0.2378], ["N", 0.5, 0.3333, 0.2378], ["N", 0.6667, 0.6667, 0.2378], ["N", 0.8333, 1.0, 0.2378], ["N", 0.6667, 0.1667, 0.2378], ["N", 0.8333, 0.5, 0.2378], ["N", 0.0, 0.8333, 0.2378], ["N", 1.0, 0.3333, 0.2378], ["H", 0.3333, 1.0, 0.2597], ["H", 0.1667, 0.1667, 0.2597], ["H", 0.3333, 0.5, 0.2597], ["H", 0.5, 0.8333, 0.2597], ["H", 0.6667, 0.6667, 0.2597], ["H", 0.6667, 0.1667, 0.2597], ["H", 0.8333, 0.5, 0.2597], ["H", 0.0, 0.8333, 0.2597], ["H", 1.0, 0.3333, 0.2597], ["O", 0.8483, 0.1683, 0.6405], ["O", 0.6141, 0.266, 0.6443], ["O", 0.808, 0.1337, 0.7831], ["Ti", 0.9122, 0.6025, 0.8745], ["O", 0.6541, 0.7646, 0.7805], ["Ti", 0.5419, 0.2522, 0.7495], ["O", 0.8359, 0.1803, 0.9588], ["O", 0.2802, 0.3209, 0.9128], ["Ti", 0.0168, 0.3182, 0.9403], ["O", 0.2633, 0.3235, 0.8059], ["O", 0.3143, 0.1817, 0.9613], ["O", 0.4681, 0.5035, 0.9579], ["Ti", 0.1223, 0.2823, 0.8817], ["O", 0.0245, 0.0229, 0.9611], ["Ti", 0.8562, 0.056, 0.6659], ["O", 0.5718, 0.2272, 0.708], ["Ti", 0.7942, 0.9664, 0.7692], ["O", 0.3143, 0.8722, 0.8055], ["Ti", 0.0989, 0.3145, 0.7233], ["O", 0.9055, 0.2506, 0.7317], ["Ti", 0.2832, 0.2046, 0.8283], ["O", 0.3488, 0.102, 0.7447], ["O", 0.3688, 0.601, 0.7848], ["O", 0.9018, 0.9764, 0.7393], ["O", 0.3592, 0.9938, 0.6874], ["O", 0.8312, 0.6586, 0.962], ["O", 0.9532, 0.24, 0.8618], ["Ti", 0.9226, 0.3558, 0.7721], ["O", 0.1214, 0.4701, 0.9147], ["O", 0.5122, 0.0061, 0.9601], ["O", 0.4791, 0.45, 0.8752], ["O", 0.2075, 0.2965, 0.749], ["O", 0.4792, 0.9742, 0.6434], ["O", 0.6421, 0.5217, 0.9161], ["Ti", 0.312, 0.9359, 0.7693], ["Ti", 0.2791, 0.6209, 0.8806], ["Ti", 0.1685, 0.1416, 0.9392], ["O", 0.1758, 0.1843, 0.8608], ["O", 0.4122, 0.6249, 0.9038], ["O", 0.5519, 0.633, 0.832], ["Ti", 0.27, 0.0774, 0.7087], ["O", 0.6427, 0.9932, 0.9056], ["Ti", 0.5149, 0.7296, 0.8072], ["O", 0.9618, 0.7268, 0.8155], ["O", 0.9514, 0.7173, 0.6978], ["O", 0.8647, 0.6291, 0.6436], ["Ti", 0.986, 0.3753, 0.8379], ["Ti", 0.3034, 0.8171, 0.6665], ["O", 0.6679, 0.8557, 0.9596], ["Ti", 0.0425, 0.8927, 0.7964], ["O", 0.5652, 0.1009, 0.8397], ["Ti", 0.6327, 0.6045, 0.7577], ["O", 0.5365, 0.5915, 0.6469], ["O", 0.3755, 0.7475, 0.8527], ["Ti", 0.2251, 0.4201, 0.7795], ["Nb", 0.6658, 0.0083, 0.9425], ["O", 0.0607, 0.3737, 0.8022], ["O", 0.2061, 0.0403, 0.8095], ["Ti", 0.1823, 0.8926, 0.8911], ["Ti", 0.5967, 0.745, 0.6694], ["O", 0.6415, 0.934, 0.7416], ["Ti", 0.7775, 0.2819, 0.7136], ["Ti", 0.4118, 0.9228, 0.8385], ["O", 0.3007, 0.6603, 0.9605], ["Ti", 0.9011, 0.8424, 0.7145], ["O", 0.2016, 0.4478, 0.6966], ["Ti", 0.8405, 0.5435, 0.8092], ["O", 0.0914, 0.9762, 0.7032], ["O", 0.9942, 0.0346, 0.6442], ["O", 0.5324, 0.4042, 0.7515], ["O", 0.3022, 0.9643, 0.8619], ["O", 0.0065, 0.1741, 0.6886], ["O", 0.4722, 0.3026, 0.8284], ["O", 0.7754, 0.8463, 0.6879], ["O", 0.7544, 0.5232, 0.8512], ["O", 0.9107, 0.5471, 0.9114], ["O", 0.6779, 0.8809, 0.6424], ["Nb", 0.1507, 0.6415, 0.9407], ["O", 0.0061, 0.5412, 0.8522], ["O", 0.1881, 0.3519, 0.6429], ["O", 0.2886, 0.2365, 0.6939], ["O", 0.1937, 0.4556, 0.8602], ["O", 0.5225, 0.6434, 0.732], ["O", 0.7921, 0.6925, 0.7397], ["O", 0.1431, 0.3142, 0.9629], ["O", 0.0064, 0.7896, 0.8769], ["O", 0.3237, 0.669, 0.6432], ["O", 0.0155, 0.189, 0.9149], ["O", 0.0025, 0.4792, 0.9617], ["O", 0.024, 0.4892, 0.6436], ["O", 0.1346, 0.7795, 0.96], ["Ti", 0.653, 0.1247, 0.806], ["Ti", 0.9601, 0.6063, 0.6727], ["O", 0.5753, 0.9213, 0.8103], ["O", 0.8616, 0.4336, 0.6925], ["O", 0.9179, 0.9504, 0.7942], ["O", 0.4767, 0.7955, 0.6891], ["O", 0.684, 0.3563, 0.9602], ["Ti", 0.5685, 0.4801, 0.843], ["Nb", 0.4533, 0.4868, 0.9174], ["Nb", 0.5552, 0.1259, 0.6711], ["O", 0.1238, 0.8692, 0.7638], ["O", 0.8136, 0.3256, 0.8154], ["O", 0.5238, 0.123, 0.7806], ["O", 0.6914, 0.539, 0.7948], ["O", 0.9344, 0.5201, 0.7782], ["O", 0.2773, 0.1483, 0.6419], ["Ti", 0.4877, 0.7904, 0.7305], ["O", 0.183, 0.8248, 0.6428], ["O", 0.1845, 0.0215, 0.9133], ["O", 0.1019, 0.4449, 0.7522], ["O", 0.7087, 0.1176, 0.6862], ["Ti", 0.7685, 0.5128, 0.9391], ["Ti", 0.1686, 0.1925, 0.663], ["Ti", 0.1804, 0.5129, 0.6627], ["O", 0.737, 0.3167, 0.7509], ["O", 0.1648, 0.6609, 0.6842], ["O", 0.2164, 0.7391, 0.9026], ["O", 0.3564, 0.8346, 0.7461]]}, "structure_after_r2scan": {"lattice_angstrom": [[9.567, 5.524, 0.0], [-9.567, 5.524, 0.0], [0.0, 0.0, 46.388]], "sites_fractional": [["Ga", 0.0008, 0.5, 0.6042], ["Ga", 0.1688, 0.8371, 0.6039], ["Ga", 0.0016, 0.0053, 0.6047], ["Ga", 0.17, 0.338, 0.6026], ["Ga", 0.3335, 0.6701, 0.603], ["Ga", 0.3316, 0.1701, 0.6046], ["Ga", 0.5073, 0.516, 0.6089], ["Ga", 0.6717, 0.8403, 0.6032], ["Ga", 0.5003, 0.9994, 0.6038], ["Ga", 0.6633, 0.3299, 0.6059], ["Ga", 0.8388, 0.6646, 0.6064], ["Ga", 0.837, 0.1699, 0.6024], ["N", 0.166, 0.669, 0.5901], ["N", 0.336, 0.005, 0.5908], ["N", 0.1662, 0.1698, 0.5898], ["N", 0.3398, 0.506, 0.5912], ["N", 0.5014, 0.8344, 0.5903], ["N", 0.5013, 0.3426, 0.5935], ["N", 0.6751, 0.6726, 0.5921], ["N", 0.837, 0.0032, 0.5895], ["N", 0.6663, 0.1663, 0.5908], ["N", 0.8309, 0.494, 0.5913], ["N", 0.0013, 0.8369, 0.592], ["N", 0.0036, 0.3369, 0.5897], ["Ga", 0.1663, 0.6668, 0.5485], ["Ga", 0.3336, 0.0008, 0.5488], ["Ga", 0.1662, 0.1667, 0.5484], ["Ga", 0.3353, 0.5009, 0.549], ["Ga", 0.5003, 0.8336, 0.5484], ["Ga", 0.5004, 0.3356, 0.5502], ["Ga", 0.6678, 0.6667, 0.5497], ["Ga", 0.8342, 0.0003, 0.5482], ["Ga", 0.6664, 0.1669, 0.5488], ["Ga", 0.8327, 0.4988, 0.5492], ["Ga", 0.9996, 0.8337, 0.5494], ["Ga", 0.0007, 0.3341, 0.5482], ["N", 0.0, 0.5, 0.5351], ["N", 0.1667, 0.8333, 0.5351], ["N", 0.0, 0.0, 0.5351], ["N", 0.1667, 0.3333, 0.5351], ["N", 0.3333, 0.6667, 0.5351], ["N", 0.3333, 0.1667, 0.5351], ["N", 0.5, 0.5, 0.5351], ["N", 0.6667, 0.8333, 0.5351], ["N", 0.5, 0.0, 0.5351], ["N", 0.6667, 0.3333, 0.5351], ["N", 0.8333, 0.6667, 0.5351], ["N", 0.8333, 0.1667, 0.5351], ["Ga", 0.0, 0.5, 0.4929], ["Ga", 0.1667, 0.8333, 0.4929], ["Ga", 0.0, 0.0, 0.4929], ["Ga", 0.1667, 0.3333, 0.4929], ["Ga", 0.3333, 0.6667, 0.4929], ["Ga", 0.3333, 0.1667, 0.4929], ["Ga", 0.5, 0.5, 0.4929], ["Ga", 0.6667, 0.8333, 0.4929], ["Ga", 0.5, 0.0, 0.4929], ["Ga", 0.6667, 0.3333, 0.4929], ["Ga", 0.8333, 0.6667, 0.4929], ["Ga", 0.8333, 0.1667, 0.4929], ["N", 0.1667, 0.6667, 0.4791], ["N", 0.3333, 1.0, 0.4791], ["N", 0.1667, 0.1667, 0.4791], ["N", 0.3333, 0.5, 0.4791], ["N", 0.5, 0.8333, 0.4791], ["N", 0.5, 0.3333, 0.4791], ["N", 0.6667, 0.6667, 0.4791], ["N", 0.8333, 1.0, 0.4791], ["N", 0.6667, 0.1667, 0.4791], ["N", 0.8333, 0.5, 0.4791], ["N", 0.0, 0.8333, 0.4791], ["N", 1.0, 0.3333, 0.4791], ["Ga", 0.1667, 0.6667, 0.4369], ["Ga", 0.3333, 1.0, 0.4369], ["Ga", 0.1667, 0.1667, 0.4369], ["Ga", 0.3333, 0.5, 0.4369], ["Ga", 0.5, 0.8333, 0.4369], ["Ga", 0.5, 0.3333, 0.4369], ["Ga", 0.6667, 0.6667, 0.4369], ["Ga", 0.8333, 1.0, 0.4369], ["Ga", 0.6667, 0.1667, 0.4369], ["Ga", 0.8333, 0.5, 0.4369], ["Ga", 0.0, 0.8333, 0.4369], ["Ga", 1.0, 0.3333, 0.4369], ["N", 0.0, 0.5, 0.4231], ["N", 0.1667, 0.8333, 0.4231], ["N", 0.0, 0.0, 0.4231], ["N", 0.1667, 0.3333, 0.4231], ["N", 0.3333, 0.6667, 0.4231], ["N", 0.3333, 0.1667, 0.4231], ["N", 0.5, 0.5, 0.4231], ["N", 0.6667, 0.8333, 0.4231], ["N", 0.5, 0.0, 0.4231], ["N", 0.6667, 0.3333, 0.4231], ["N", 0.8333, 0.6667, 0.4231], ["N", 0.8333, 0.1667, 0.4231], ["Ga", 0.0, 0.5, 0.3809], ["Ga", 0.1667, 0.8333, 0.3809], ["Ga", 0.0, 0.0, 0.3809], ["Ga", 0.1667, 0.3333, 0.3809], ["Ga", 0.3333, 0.6667, 0.3809], ["Ga", 0.3333, 0.1667, 0.3809], ["Ga", 0.5, 0.5, 0.3809], ["Ga", 0.6667, 0.8333, 0.3809], ["Ga", 0.5, 0.0, 0.3809], ["Ga", 0.6667, 0.3333, 0.3809], ["Ga", 0.8333, 0.6667, 0.3809], ["Ga", 0.8333, 0.1667, 0.3809], ["N", 0.1667, 0.6667, 0.3671], ["N", 0.3333, 1.0, 0.3671], ["N", 0.1667, 0.1667, 0.3671], ["N", 0.3333, 0.5, 0.3671], ["N", 0.5, 0.8333, 0.3671], ["N", 0.5, 0.3333, 0.3671], ["N", 0.6667, 0.6667, 0.3671], ["N", 0.8333, 1.0, 0.3671], ["N", 0.6667, 0.1667, 0.3671], ["N", 0.8333, 0.5, 0.3671], ["N", 0.0, 0.8333, 0.3671], ["N", 1.0, 0.3333, 0.3671], ["H", 0.3333, 1.0, 0.3451], ["H", 0.1667, 0.1667, 0.3451], ["H", 0.3333, 0.5, 0.3451], ["H", 0.5, 0.8333, 0.3451], ["H", 0.6667, 0.6667, 0.3451], ["H", 0.6667, 0.1667, 0.3451], ["H", 0.8333, 0.5, 0.3451], ["H", 0.0, 0.8333, 0.3451], ["H", 1.0, 0.3333, 0.3451], ["Ga", 0.9962, 0.495, 0.0023], ["Ga", 0.1605, 0.8266, 0.9983], ["Ga", 0.0017, 0.0001, 0.9998], ["Ga", 0.1659, 0.3291, 0.0033], ["Ga", 0.3304, 0.6629, 0.0006], ["Ga", 0.332, 0.1669, 0.0004], ["Ga", 0.4975, 0.4978, 0.9981], ["Ga", 0.6651, 0.8303, 0.9993], ["Ga", 0.496, 0.9969, 0.9999], ["Ga", 0.6668, 0.332, 0.9997], ["Ga", 0.8321, 0.6646, 0.001], ["Ga", 0.8312, 0.1647, 0.001], ["N", 0.1641, 0.6638, 0.0143], ["N", 0.328, 0.9951, 0.0124], ["N", 0.1662, 0.164, 0.0157], ["N", 0.3328, 0.4984, 0.014], ["N", 0.4972, 0.8298, 0.0135], ["N", 0.5008, 0.3339, 0.0133], ["N", 0.6635, 0.6643, 0.0132], ["N", 0.8326, 0.998, 0.0134], ["N", 0.664, 0.1639, 0.0138], ["N", 0.8323, 0.4977, 0.0149], ["N", 0.9995, 0.8321, 0.0135], ["N", 0.997, 0.329, 0.015], ["Ga", 0.1666, 0.667, 0.056], ["Ga", 0.3322, 0.999, 0.0552], ["Ga", 0.1665, 0.1657, 0.0567], ["Ga", 0.3342, 0.5003, 0.056], ["Ga", 0.4999, 0.833, 0.0556], ["Ga", 0.5004, 0.334, 0.0554], ["Ga", 0.6658, 0.6663, 0.0554], ["Ga", 0.8335, 0.9996, 0.0556], ["Ga", 0.6663, 0.1667, 0.0558], ["Ga", 0.8329, 0.4996, 0.0563], ["Ga", 0.0005, 0.8334, 0.0556], ["Ga", 0.9993, 0.3326, 0.0567], ["N", 0.0, 0.5, 0.0698], ["N", 0.1667, 0.8333, 0.0698], ["N", 0.0, 0.0, 0.0698], ["N", 0.1667, 0.3333, 0.0698], ["N", 0.3333, 0.6667, 0.0698], ["N", 0.3333, 0.1667, 0.0698], ["N", 0.5, 0.5, 0.0698], ["N", 0.6667, 0.8333, 0.0698], ["N", 0.5, 0.0, 0.0698], ["N", 0.6667, 0.3333, 0.0698], ["N", 0.8333, 0.6667, 0.0698], ["N", 0.8333, 0.1667, 0.0698], ["Ga", 0.0, 0.5, 0.112], ["Ga", 0.1667, 0.8333, 0.112], ["Ga", 0.0, 0.0, 0.112], ["Ga", 0.1667, 0.3333, 0.112], ["Ga", 0.3333, 0.6667, 0.112], ["Ga", 0.3333, 0.1667, 0.112], ["Ga", 0.5, 0.5, 0.112], ["Ga", 0.6667, 0.8333, 0.112], ["Ga", 0.5, 0.0, 0.112], ["Ga", 0.6667, 0.3333, 0.112], ["Ga", 0.8333, 0.6667, 0.112], ["Ga", 0.8333, 0.1667, 0.112], ["N", 0.1667, 0.6667, 0.1258], ["N", 0.3333, 1.0, 0.1258], ["N", 0.1667, 0.1667, 0.1258], ["N", 0.3333, 0.5, 0.1258], ["N", 0.5, 0.8333, 0.1258], ["N", 0.5, 0.3333, 0.1258], ["N", 0.6667, 0.6667, 0.1258], ["N", 0.8333, 1.0, 0.1258], ["N", 0.6667, 0.1667, 0.1258], ["N", 0.8333, 0.5, 0.1258], ["N", 0.0, 0.8333, 0.1258], ["N", 1.0, 0.3333, 0.1258], ["Ga", 0.1667, 0.6667, 0.168], ["Ga", 0.3333, 1.0, 0.168], ["Ga", 0.1667, 0.1667, 0.168], ["Ga", 0.3333, 0.5, 0.168], ["Ga", 0.5, 0.8333, 0.168], ["Ga", 0.5, 0.3333, 0.168], ["Ga", 0.6667, 0.6667, 0.168], ["Ga", 0.8333, 1.0, 0.168], ["Ga", 0.6667, 0.1667, 0.168], ["Ga", 0.8333, 0.5, 0.168], ["Ga", 0.0, 0.8333, 0.168], ["Ga", 1.0, 0.3333, 0.168], ["N", 0.0, 0.5, 0.1818], ["N", 0.1667, 0.8333, 0.1818], ["N", 0.0, 0.0, 0.1818], ["N", 0.1667, 0.3333, 0.1818], ["N", 0.3333, 0.6667, 0.1818], ["N", 0.3333, 0.1667, 0.1818], ["N", 0.5, 0.5, 0.1818], ["N", 0.6667, 0.8333, 0.1818], ["N", 0.5, 0.0, 0.1818], ["N", 0.6667, 0.3333, 0.1818], ["N", 0.8333, 0.6667, 0.1818], ["N", 0.8333, 0.1667, 0.1818], ["Ga", 0.0, 0.5, 0.224], ["Ga", 0.1667, 0.8333, 0.224], ["Ga", 0.0, 0.0, 0.224], ["Ga", 0.1667, 0.3333, 0.224], ["Ga", 0.3333, 0.6667, 0.224], ["Ga", 0.3333, 0.1667, 0.224], ["Ga", 0.5, 0.5, 0.224], ["Ga", 0.6667, 0.8333, 0.224], ["Ga", 0.5, 0.0, 0.224], ["Ga", 0.6667, 0.3333, 0.224], ["Ga", 0.8333, 0.6667, 0.224], ["Ga", 0.8333, 0.1667, 0.224], ["N", 0.1667, 0.6667, 0.2378], ["N", 0.3333, 1.0, 0.2378], ["N", 0.1667, 0.1667, 0.2378], ["N", 0.3333, 0.5, 0.2378], ["N", 0.5, 0.8333, 0.2378], ["N", 0.5, 0.3333, 0.2378], ["N", 0.6667, 0.6667, 0.2378], ["N", 0.8333, 1.0, 0.2378], ["N", 0.6667, 0.1667, 0.2378], ["N", 0.8333, 0.5, 0.2378], ["N", 0.0, 0.8333, 0.2378], ["N", 1.0, 0.3333, 0.2378], ["H", 0.3333, 1.0, 0.2597], ["H", 0.1667, 0.1667, 0.2597], ["H", 0.3333, 0.5, 0.2597], ["H", 0.5, 0.8333, 0.2597], ["H", 0.6667, 0.6667, 0.2597], ["H", 0.6667, 0.1667, 0.2597], ["H", 0.8333, 0.5, 0.2597], ["H", 0.0, 0.8333, 0.2597], ["H", 1.0, 0.3333, 0.2597], ["O", 0.8536, 0.1699, 0.6412], ["O", 0.6219, 0.2702, 0.6448], ["O", 0.8229, 0.15, 0.7829], ["Ti", 0.9238, 0.6104, 0.8755], ["O", 0.6626, 0.7709, 0.7838], ["Ti", 0.5508, 0.2601, 0.7498], ["O", 0.8311, 0.1688, 0.9593], ["O", 0.2882, 0.328, 0.9151], ["Ti", 0.0118, 0.3042, 0.9419], ["O", 0.2784, 0.3394, 0.8065], ["O", 0.3207, 0.1846, 0.9619], ["O", 0.4782, 0.506, 0.9588], ["Ti", 0.1295, 0.3073, 0.8852], ["O", 0.0314, 0.0185, 0.9611], ["Ti", 0.8608, 0.0556, 0.6664], ["O", 0.5779, 0.2331, 0.7081], ["Ti", 0.796, 0.9709, 0.7717], ["O", 0.3348, 0.8941, 0.8078], ["Ti", 0.1088, 0.3202, 0.724], ["O", 0.916, 0.2578, 0.7318], ["Ti", 0.2893, 0.2215, 0.8313], ["O", 0.3571, 0.1085, 0.7452], ["O", 0.374, 0.6155, 0.7888], ["O", 0.8977, 0.9746, 0.7408], ["O", 0.3635, 0.9964, 0.6882], ["O", 0.8322, 0.6491, 0.9622], ["O", 0.9636, 0.2638, 0.8641], ["Ti", 0.9338, 0.3668, 0.7718], ["O", 0.1161, 0.4515, 0.916], ["O", 0.5084, 0.9985, 0.9603], ["O", 0.4877, 0.4591, 0.8762], ["O", 0.2176, 0.3064, 0.7503], ["O", 0.4814, 0.9767, 0.644], ["O", 0.6472, 0.5064, 0.9169], ["Ti", 0.3264, 0.9465, 0.7708], ["Ti", 0.3203, 0.6491, 0.8792], ["Ti", 0.1748, 0.1418, 0.9397], ["O", 0.1901, 0.2166, 0.8633], ["O", 0.4319, 0.6352, 0.9055], ["O", 0.5578, 0.6337, 0.8328], ["Ti", 0.2702, 0.0757, 0.7102], ["O", 0.6321, 0.9811, 0.9056], ["Ti", 0.5207, 0.74, 0.8109], ["O", 0.9644, 0.7375, 0.8168], ["O", 0.9407, 0.7119, 0.698], ["O", 0.8651, 0.6305, 0.6435], ["Ti", 0.9918, 0.3872, 0.8375], ["Ti", 0.3052, 0.8225, 0.6666], ["O", 0.6654, 0.849, 0.9597], ["Ti", 0.0509, 0.9077, 0.7995], ["O", 0.5875, 0.121, 0.8403], ["Ti", 0.6362, 0.6098, 0.7615], ["O", 0.5373, 0.5928, 0.6468], ["O", 0.4208, 0.7687, 0.8499], ["Ti", 0.2359, 0.4333, 0.7805], ["Nb", 0.6599, 0.9992, 0.9424], ["O", 0.0712, 0.3838, 0.8024], ["O", 0.2038, 0.0468, 0.8171], ["Ti", 0.1985, 0.8928, 0.8934], ["Ti", 0.6005, 0.7473, 0.6693], ["O", 0.6425, 0.9365, 0.7437], ["Ti", 0.7856, 0.2845, 0.7137], ["Ti", 0.4384, 0.9451, 0.84], ["O", 0.2955, 0.6448, 0.9608], ["Ti", 0.8973, 0.8399, 0.7169], ["O", 0.2065, 0.4506, 0.6964], ["Ti", 0.8517, 0.5532, 0.8107], ["O", 0.0921, 0.9639, 0.7087], ["O", 0.0015, 0.0371, 0.6447], ["O", 0.5393, 0.4102, 0.7534], ["O", 0.3265, 0.9677, 0.8659], ["O", 0.0094, 0.1714, 0.6891], ["O", 0.478, 0.3049, 0.8308], ["O", 0.7754, 0.8481, 0.689], ["O", 0.7636, 0.5311, 0.853], ["O", 0.9274, 0.5516, 0.9119], ["O", 0.6837, 0.8837, 0.6425], ["Nb", 0.1489, 0.6281, 0.9399], ["O", 0.0101, 0.5542, 0.8495], ["O", 0.1886, 0.357, 0.6429], ["O", 0.2779, 0.2309, 0.6955], ["O", 0.2107, 0.4838, 0.8623], ["O", 0.5189, 0.6444, 0.737], ["O", 0.7941, 0.6931, 0.7425], ["O", 0.1418, 0.3041, 0.9639], ["O", 0.0248, 0.7968, 0.8779], ["O", 0.3257, 0.6743, 0.6435], ["O", 0.0201, 0.1844, 0.9155], ["O", 0.9989, 0.4708, 0.9619], ["O", 0.0265, 0.4929, 0.6435], ["O", 0.1379, 0.7704, 0.959], ["Ti", 0.6674, 0.1366, 0.8053], ["Ti", 0.9612, 0.6095, 0.6728], ["O", 0.5998, 0.9425, 0.8095], ["O", 0.8689, 0.4347, 0.6922], ["O", 0.9272, 0.9672, 0.7961], ["O", 0.4812, 0.7925, 0.69], ["O", 0.6909, 0.348, 0.9608], ["Ti", 0.5779, 0.4838, 0.8441], ["Nb", 0.464, 0.4882, 0.9186], ["Nb", 0.5602, 0.1313, 0.6718], ["O", 0.1393, 0.887, 0.768], ["O", 0.8238, 0.3362, 0.8158], ["O", 0.5319, 0.1319, 0.7806], ["O", 0.6961, 0.5416, 0.7975], ["O", 0.944, 0.5303, 0.7794], ["O", 0.2886, 0.1608, 0.6427], ["Ti", 0.4909, 0.7932, 0.7317], ["O", 0.1834, 0.8299, 0.6433], ["O", 0.1995, 0.0251, 0.9139], ["O", 0.113, 0.4553, 0.7521], ["O", 0.7112, 0.1184, 0.687], ["Ti", 0.7768, 0.5038, 0.9396], ["Ti", 0.1723, 0.1996, 0.6628], ["Ti", 0.182, 0.5187, 0.6631], ["O", 0.7462, 0.3239, 0.7509], ["O", 0.1664, 0.6651, 0.6845], ["O", 0.2288, 0.7313, 0.9021], ["O", 0.3593, 0.8373, 0.7475]]}, "definitions": "The barrier for holes is the channel's valence edge less the insulator's, and that for electrons is the insulator's conduction edge less the channel's. By our own rule, the glass's valence edge passes over one filled level for every 20 anions, which in oxides usually puts it 0.2 to 0.7 eV under the highest, and with nitrogen can put it further. Its conduction edge passes over up to as many empty levels that are spread over fewer than ten atoms.", "run_times": ["r²SCAN and HSE06 on the channel's crystal (4 atoms): 11 s on 16 vCPUs (Intel Xeon).", "melt, quench and vibrations of the glass with PET-MAD, 6 runs (107 atoms): 1,034 to 2,140 s each on 4 vCPUs (AMD EPYC, Intel Xeon).", "r²SCAN relaxation of the glass in the DFT code, 6 runs (107 atoms): 153 to 2,472 s each on 16 vCPUs (AMD EPYC, Intel Xeon).", "levels of the glass in the DFT code, once with HSE06 and twice with dielectric-dependent PBE0, 6 runs (107 atoms): 268 to 558 s each on 16 vCPUs (AMD EPYC, Intel Xeon).", "melt and quench of the insulator on the channel with PET-MAD, 10 runs (287 atoms): 1,084 to 1,875 s each on 16 vCPUs (AMD EPYC).", "r²SCAN relaxation of the stack in the DFT code, 10 runs (377 atoms): 315 to 702 s each on 16 vCPUs (AMD EPYC, Intel Xeon)."]}